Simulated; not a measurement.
{"formula": "Mg3MoN4", "space_group": "C2/m", "property": "spin–orbit splittings at the band edges", "method": {"name": "r²SCAN with spin–orbit coupling", "program": "dft", "known_error": "In our tests on 11 semiconductors with no atom heavier than tellurium, r²SCAN's split-off energies were typically 5% under the measured ones (in Carrier and Wei, arXiv:cond-mat/0403409), while its gaps are usually too narrow, and its spin splittings have had only one test against measurement (Sakano et al., arXiv:1205.3005)."}, "notes": ["The bands, and so the gap, were made self-consistent with spin–orbit coupling, with no atom moved.", "The crystal has an inversion, which with time reversal keeps every level twofold, so no band's spins are split.", "Coordinates of k are in the reciprocal axes of the conventional cell.", "The remaining notes are on the crystal's structure and ground state.", "The gap in r²SCAN is typically 20 to 30% too narrow, by our tests."], "caution": "The crystal's structure or ground state is in some doubt; see the notes after the results.", "values": {"r²SCAN_gap_without_the_coupling_eV": 2.04, "r²SCAN_gap_with_the_coupling_eV": 2.04, "valence_top_at": "Γ", "conduction_bottom_at": "zone-boundary point k = (1, 0, 0)", "valence_spin_splitting_meV": 0, "valence_spin_splitting_coefficient_α_eV_Å": 0, "conduction_spin_splitting_meV": 0, "conduction_spin_splitting_coefficient_α_eV_Å": 0}, "structure": {"cell": {"a": 9.08, "b": 7.12, "c": 6.028, "beta": 90.48}, "sites": [["Mg", "4i", 0.1138, 0, 0.3238], ["Mg", "8j", 0.1175, 0.2678, 0.8317], ["Mo", "4i", 0.3316, 0, 0.6696], ["N", "4i", 0.1247, 0, 0.682], ["N", "4i", 0.3568, 0, 0.3663], ["N", "8j", 0.1234, 0.2755, 0.18]], "relaxed_in": "r²SCAN", "starting_structure": "a calculated one from the Materials Project"}, "ground_state": {"method": "r²SCAN", "program": "dft", "energy_above_hull_meV_per_atom": 30, "magnetic_order": "none"}, "notes_on_the_results": {"notes": ["Without the coupling, neither edge is a threefold level that lies clear of the other bands, so no split-off energy is given.", "The remaining notes are on the crystal's structure and ground state.", "The crystal lies 30 meV per atom above another structure of this formula, one from the Materials Project in space group Pmn2_1."]}, "run_times": {"this_property": ["r²SCAN+SOC single point with band energies (16 atoms, 48 k-points, with a search for the band edges over many further k-points): 10 s on 16 vCPUs (AMD EPYC)."]}}